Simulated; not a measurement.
{"formula": "SrLaVO4", "space_group": "I4mm", "property": "relaxed structure and formation energy", "method": {"name": "r²SCAN+U (U = 1 eV on V)", "program": "dft", "known_error": "On oxides and halides with a U in our tests, it missed measured formation enthalpies by 0.03 eV per atom and volumes by 1% on average. Its competing phases and elements may have used one too. Put on one zero, their energies agreed within 0.13 meV per atom in nine of ten, but about one magnetic run in fifty ended in another state."}, "notes": ["The hull is built from a list of measured and predicted phases of these elements, in the same method. Most of those were relaxed by a learned potential and then loosely by DFT, which in a few left the potential's cell as it was.", "The energies of the metals with a U, and of O₂, F₂ and Cl₂, each have a shift that is fitted to measured formation enthalpies.", "A label such as O1 counts that element's sites, in the structure's order.", "The formation energy is relative to fcc Sr (ferromagnetic in r²SCAN, unlike the real metal; the moments lower that metal by about 8 meV per Sr atom), double hcp La, V's fitted energy and O₂'s fitted energy.", "The relaxed crystal is itself among the listed phases, one from the Materials Project.", "Its gap is called direct or indirect in the zone of the magnetic cell, which is twice as large as the crystal's primitive cell and folds its bands.", "In our tests on oxides, the gap in r²SCAN with a U missed measured ones by 0.5 eV on average, and was about as often too wide as too narrow.", "r²SCAN+U can choose the wrong magnetic order, or give one to a crystal that really has none."], "caution": "Some of these results are doubtful; see the notes after them.", "values": {"formation_energy_eV_per_atom": -3.218, "energy_above_hull_meV_per_atom": 0, "band_gap_eV": 0.73, "gap_is_direct": true, "least_direct_gap_eV": 0.73, "density_g_per_cm3": 5.98, "volume_Å3_per_atom": 13.54, "magnetic_order": "antiferromagnetic", "kind_of_order_is_decided_in_this_method": true, "net_moment_μB_per_formula_unit": 0.0, "dimensions_of_bonding": 3, "is_polar": true, "nearest_neighbours_Å": {"V–O": 1.93, "La–O": 2.31, "Sr–O": 2.43}, "neighbours": {"Sr": "9 O (1 at 2.43, 4 at 2.69 and 4 at 2.76 Å)", "La": "9 O (1 at 2.31, 4 at 2.63 and 4 at 2.75 Å)", "V": "6 O (4 at 1.93, 1 at 2.13 and 1 at 2.17 Å) [VO₆ octahedron, uneven bonds]", "O1": "1 V at 2.17 Å, 1 La at 2.31 Å and 4 Sr at 2.76 Å", "O2": "1 V at 2.13 Å, 1 Sr at 2.43 Å and 4 La at 2.75 Å", "O3": "2 V at 1.93 Å (176° apart), 2 La at 2.63 Å and 2 Sr at 2.69 Å"}, "shortest_distances_of_other_pairs_Å": {"Sr–V": 3.27, "La–V": 3.31, "Sr–La": 3.65, "Sr–Sr": 3.87, "La–La": 3.87, "V–V": 3.87}, "lowest_mixture_of_other_formulas": [{"formula": "LaVO3", "space_group": "Pnma", "share_of_atoms": 0.714, "formation_energy_eV_per_atom": -3.264}, {"formula": "SrO", "space_group": "Fm-3m", "share_of_atoms": 0.286, "formation_energy_eV_per_atom": -3.05, "structure_is_from": "the Materials Project"}], "energy_above_that_mixture_meV_per_atom": -16}, "structure": {"cell": {"a": 3.867, "c": 12.682}, "sites": [["Sr", "2a", 0, 0, 0], ["La", "2a", 0, 0, 0.2878], ["V", "2a", 0, 0, 0.6411], ["O", "2a", 0, 0, 0.47], ["O", "2a", 0, 0, 0.8088], ["O", "4b", 0, 0.5, 0.147]], "relaxed_in": "r²SCAN+U (U = 1 eV on V)", "before_relaxation": {"source": "a calculated one from the Materials Project", "space_group": "I4mm", "cell": {"a": 3.936, "c": 12.676}, "sites": [["Sr", "2a", 0, 0, 0], ["La", "2a", 0, 0, 0.2873], ["V", "2a", 0, 0, 0.6413], ["O", "2a", 0, 0, 0.4696], ["O", "2a", 0, 0, 0.8097], ["O", "4b", 0, 0.5, 0.149]]}}, "notes_on_the_results": {"notes": ["A learned potential took the relaxation's first steps, and DFT finished it. Its relaxation looked for no distortion of lower symmetry, except any that an order of spins or orbitals brings. A separate calculation of its harmonic phonons, in the same method, gave an imaginary mode. That may mean that the crystal would distort at 0 K, but in a metal or a magnet it can also be only an error of that calculation. These values are for the structure as given.", "Through its 9 O, Sr shares faces with 4 Sr, 1 La and 4 V, edges with 4 La, and corners with 4 Sr, 4 La and 1 V. Through its 9 O, La shares faces with 1 Sr, 4 La and 4 V, edges with 4 Sr, and corners with 4 Sr, 4 La and 1 V. Through its 6 O, V shares faces with 4 Sr and 4 La, and corners with 1 Sr, 1 La and 4 V (V–O–V 176°).", "Another structure of this formula, one from the Materials Project in space group C2, lies 3 meV per atom below the crystal, which counts as a tie, and has nearly the same volume.", "Occupations of the d shells' natural orbitals, out of 1 for each spin, with U = 1 eV on V: V, majority 0.97 × 2, 0.28, 0.22, 0.15 and minority 0.24, 0.20, 0.12, 0.10 × 2.", "The electrons with a U may settle in several states, and this is the lowest that a search found in this cell."]}, "run_times": {"relaxation_and_ground_state": ["The learned potential PET-OMat, first guess at the structure, which DFT may not use (7 atoms): 12 s on 4 vCPUs (Intel Xeon).", "r²SCAN+U single point, 11 runs: from 5 s (7 atoms, 243 k-points, light settings) to 27 s (7 atoms, 972 k-points, spin-polarised) on 4 vCPUs (AMD EPYC), summing to 2.9 min.", "r²SCAN+U single point, 2 runs (14 atoms, spin-polarised): 10 s (144 k-points, light settings) and 27 s (200 k-points) on 16 vCPUs (AMD EPYC).", "r²SCAN+U search for the lowest filling of the orbitals, 2 runs (spin-polarised, light settings): 17 s (7 atoms, 32 k-points) and 19 s (14 atoms, 3×3×3 k-mesh) on 4 vCPUs (AMD EPYC).", "r²SCAN+U relaxation, 2 runs (spin-polarised, 5 steps): 13 s (7 atoms, 400 k-points) and 22 s (14 atoms, 120 k-points) on 16 vCPUs (AMD EPYC).", "r²SCAN+U single point with band energies, 2 runs (14 atoms, 200 k-points, spin-polarised): 15 s (bands at 8 k-points) and 33 s (bands at 133 k-points) on 16 vCPUs (AMD EPYC).", "Together these used 47 vCPU-minutes."]}}